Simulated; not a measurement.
{"formula": "Sc3CoAu2", "space_group": "P4/mmm", "property": "magnetic ground state among collinear orders", "method": {"name": "r²SCAN", "program": "dft", "known_error": "On metals of V to Ni other than oxides and halides in our tests, it told rightly whether a magnet has a net moment or is an antiferromagnet in 82 of 96, made strong magnets' net moments 14% too large on average, and gave moments to 13 of 22 that have no magnetic order. Its competing phases and elements may have used any of our builds. Put on one zero, their energies agreed within 0.13 meV per atom in nine of ten, but about one magnetic run in fifty ended in another state."}, "notes": ["The moments are spins alone, and a site's is that within a sphere whose radius is about 0.4 of its atom's shortest bond.", "A label such as Sc2 counts that element's sites, in the structure's order.", "The values with spin–orbit coupling rest on a further run, with no atom moved and the spins started along c. All the others leave it out.", "r²SCAN puts the magnetic metals Cr, Fe and Co too low in energy beside many of their compounds, so one that has been made can seem unstable, most of all where that element is among its competing phases.", "Plain r²SCAN's moments in the antiferromagnetic metals that we tested were about right where the measured ones are large, but 1 to 2 μB too high where those are about 2 μB or less. Plain r²SCAN also gives moments, small or large, to many metals that have no magnetic order."], "caution": "Some of these results are doubtful; see the notes after them.", "structure": {"cell": {"a": 3.289, "c": 10.084}, "sites": [["Sc", "1a", 0, 0, 0], ["Sc", "2g", 0, 0, 0.3497], ["Co", "1d", 0.5, 0.5, 0.5], ["Au", "2h", 0.5, 0.5, 0.1758]], "relaxed_in": "r²SCAN", "starting_structure": "a calculated one from the Alexandria database"}, "values": {"magnetic_order": "antiferromagnetic", "kind_of_order_is_decided_in_this_method": true, "net_moment_μB_per_formula_unit": 0.0, "site_moments_μB": {"Sc2": [0.19, -0.19], "Co": [1.49, -1.49]}, "with_spin_orbit": {"sizes_of_spin_moments_μB": {"Sc": {"from": 0.0, "to": 0.18}, "Co": 1.5}}, "without_it_on_the_same_k_points": {"sizes_of_spin_moments_μB": {"Sc": {"from": 0.0, "to": 0.19}, "Co": 1.5}}, "list_of_orders": [{"order": "the ground state's order (spins opposed in none of the Co–Co pairs at 3.26 Å, none at 4.62 Å and all at 10.22 Å)", "energy_meV_per_magnetic_atom": -13.3}, {"order": "spins opposed in none of the Co–Co pairs at 3.26 Å, none at 4.62 Å and half at 10.22 Å", "energy_meV_per_magnetic_atom": -4.8}, {"order": "parallel spins", "energy_meV_per_magnetic_atom": 0}, {"order": "spins opposed in half of the Co–Co pairs at 3.26 Å, all at 4.62 Å and all at 10.22 Å", "energy_meV_per_magnetic_atom": 96}, {"order": "spins opposed in all of the Co–Co pairs at 3.26 Å, none at 4.62 Å and all at 10.22 Å", "energy_meV_per_magnetic_atom": 173}]}, "ground_state": {"method": "r²SCAN", "program": "dft", "energy_above_hull_meV_per_atom": 10}, "notes_on_the_results": {"notes": ["By their coarse meshes of k-points, the list's energies can be several meV off.", "Spins are parallel out to 9.87 Å, and opposed in all of the Co–Co pairs at 10.08 Å and in none at 10.40 Å. The spins form alternating (001) layers, 10.1 Å apart.", "This is the lowest state found from nine collinear starts. The list's distances and energies, per Co, are from rougher runs with fewer k-points, on the structure relaxed from parallel spins. With the two compared states relaxed and with the full k-points, this state lies 12.8 meV per Co below parallel spins. The list leaves out further states, from +97 up."]}}